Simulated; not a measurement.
{"formula": "GaAl3N4", "space_group": "P-43m", "property": "point defect", "of": {"defect": "N on Al's site"}, "method": {"name": "r²SCAN supercell at one k-point, searched from several starting structures in PBEsol, corrected for its size, and set against HSE06's band edges", "program": "VASP 6.6.1, with our DFT code for the band edges and the permittivity, and pydefect 0.10.1 for the correction", "known_error": "This sort of defect wasn't checked systematically, but donors' levels deeper than 0.1 eV were 0.4 eV from measured ones on average, and anion vacancies' 0.6 eV; formation energies were 0.5 eV off for Schottky and Frenkel pairs, nearly all in halides, and a like calculation of neutral oxygen vacancies was 0.8 eV off."}, "notes": ["Aligned by the mean electrostatic potential, HSE06's valence-band top lies 0.65 eV below r²SCAN's, and its conduction-band bottom 0.01 eV below r²SCAN's, whose gap is 4.00 eV with the supercell's settings. Unless it is said below, a deep level stays put while those edges move, so its depth changes by that edge's shift.", "N₂ is taken as no richer than at 1000 K and 1 bar, and all else is at 0 K.", "The remaining notes are on the crystal's structure and ground state.", "The gap in r²SCAN is typically 20 to 30% too narrow, by our tests."], "caution": "Some of these results are doubtful; see the notes after them.", "structure": {"cell": {"a": 4.401}, "sites": [["Ga", "1a", 0, 0, 0], ["Al", "3c", 0, 0.5, 0.5], ["N", "4e", 0.2555, 0.2555, 0.2555]], "relaxed_in": "r²SCAN", "starting_structure": "a calculated one from the Open Quantum Materials Database"}, "values": {"host_band_gap_eV": 4.63, "stable_charges": [2, 1, 0, -1, -2], "transition_levels": [{"charges": "+2/+1", "above_valence_band_eV": 1.29, "below_conduction_band_eV": 3.33}, {"charges": "+1/0", "above_valence_band_eV": 2.45, "below_conduction_band_eV": 2.18}, {"charges": "0/-1", "above_valence_band_eV": 2.66, "below_conduction_band_eV": 1.97}, {"charges": "-1/-2", "above_valence_band_eV": 4.23, "below_conduction_band_eV": 0.4}], "formation_energy_with_fermi_level_at_valence_band_top_eV": {"+2": 5.58, "+1": 6.88, "0": 9.32, "-1": 11.99, "-2": 16.22}, "formation_energy_with_fermi_level_in_mid_gap_eV": 9.19, "growth_for_these_energies": {"favours_the_defect": "most", "chemical_potentials_from_elements_at_0_K_eV": {"N": -1.03, "Al": -2.23}, "in_equilibrium_with": ["the phases into which the crystal would decompose, in its place", "N₂ gas at 1000 K and 1 bar", "solid GaN from the Materials Project"]}, "opposite_growth": {"chemical_potentials_from_elements_at_0_K_eV": {"N": -1.31, "Al": -1.96}, "in_equilibrium_with": ["the phases into which the crystal would decompose, in its place", "elemental Ga", "solid AlN from the Materials Project"], "adds_to_formation_energy_eV": 0.55}, "unpaired_electrons": {"+2": 0, "+1": 1, "0": 0, "-1": 1, "-2": 0}, "capture_of_a_carrier": {"charge_before": 0, "captures": "hole", "zero_phonon_line_eV": 2.45, "relaxation_energy_eV": 1.27, "mean_phonon_energy_meV": 38, "huang_rhys_factor": 33.8, "classical_barrier_to_nonradiative_capture_eV": 0.27, "emission_peak_if_radiative_eV": 1.18, "emission_width_at_300_K_eV": 0.65}}, "ground_state": {"method": "r²SCAN", "program": "our DFT code", "energy_above_hull_meV_per_atom": 20, "magnetic_order": "none"}, "notes_on_the_results": {"notes": ["Charges from +2 to −2 were calculated, in a supercell of 72 atoms whose images lie 9.8 Å apart. There, at one mean-value k-point, away from Γ, VASP relaxed 14 defect structures with PBEsol, and then, with r²SCAN, the best at each charge that the defect held. A relaxation stops, often at its first step in the second functional, once it is predicted to gain under 4 meV more in the first or 8 meV in the second, and that gain is counted. One that runs out of steps may have up to 50 meV left. The size correction (after Kumagai and Oba) uses a static permittivity of 8.4.", "At a charge of +2, it has 4 N at 1.56 Å, where Al had 4 N at 1.89 Å. At a charge of +1, with one unpaired electron and 80% of the atoms' spin on two N, it has 3 N at 1.50 Å, where Al had 4 N at 1.89 Å (of which 1 N is now 2.39 Å away), and lies 0.3 Å off the site. At a charge of 0, it has 3 N at 1.56 Å, where Al had 4 N at 1.89 Å (of which 1 N is now 2.99 Å away), and lies 0.9 Å off the site. At a charge of −1, with one unpaired electron and 62% of the atoms' spin on one N, it has 2 N at 1.49 Å, where Al had 4 N at 1.89 Å (of which 2 N are now 2.45 to 3.06 Å away), and lies 1.0 Å off the site. At a charge of −2, it has 2 N at 1.55 Å, where Al had 4 N at 1.89 Å (of which 2 N are now 2.60 to 3.09 Å away), and lies 1.1 Å off the site.", "These energies put the crystal 20 meV per atom above its competing phases of other formulas, which is within the functional's error, so it is taken as level with them, which narrows the chemical potentials' range or fixes them.", "At a charge of 0 the defect can capture a hole from the valence-band top, which frees 2.45 eV. The atoms then move, by 5.5 amu^½ Å in mass-weighted distance, and give 1.27 eV to phonons, so the emission peaks at 1.18 eV. Of that relaxation, 0.18 eV is the correction for the cell's size, mostly for the ions' polarisation beyond it. The motion and its forces are only those within the cell. By the forces that set off that motion, the phonons' mean energy is 38 meV, and so the Huang–Rhys factor is 34. That makes the band 0.51 eV wide at half its height in the cold, and 0.65 eV at 300 K. The two states' parabolas cross 0.27 eV up, which is the classical barrier to capture without light. Any error in HSE06's gap passes into these energies. Stiff modes rule the phonons' mean energy, so the Huang–Rhys factor is a lower bound. In our tests in GaN, this method's emission peaks were 0.15 to 0.9 eV too low.", "The charge 0 is stable by only 0.11 eV, which is within this method's error, so it may not be stable at all. Only the nearest neighbours are listed, so longer bonds may be left out. HSE06 often makes so wide a gap too narrow, by a few tenths of an eV or, in the widest, by over 2 eV, so levels may lie further from one edge or both than is given, and one just inside the true gap may be missed. The edges' error also passes into the formation energies of charged states, and of those with a shallow or localised carrier.", "The remaining notes are on the crystal's structure and ground state.", "Another structure of this formula, one from Alexandria in space group Pmn2_1, lies 18 meV per atom below the crystal."]}, "run_times": {"this_property": ["Our DFT code, r²SCAN single point (8 atoms, 5×5×5 k-mesh): 5 s on 4 vCPUs (AMD EPYC).", "Our DFT code, HSE06 single point with band energies (8 atoms, 54 k-points, bands at 1 k-point): 8 s on 16 vCPUs (AMD EPYC).", "Our DFT code, r²SCAN single point with band energies (8 atoms, 256 k-points, bands at 4 k-points): 6 s on 4 vCPUs (AMD EPYC).", "Our DFT code, r²SCAN DFPT Γ-point phonons, permittivity and Born charges with their ground state (8 atoms, 5×5×5 k-mesh, further k-points of its own for the field's response): 20 s on 4 vCPUs (AMD EPYC).", "pydefect, finite-size charge corrections, 17 runs: 3 to 4 s each on 4 vCPUs (Intel Xeon), summing to 55 s.", "Its runs, timed or not, include those on the perfect crystal, and any on an element, but not those behind its hull of competing phases."]}}